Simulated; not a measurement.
{"formula": "RbMgNiCl6", "space_group": "C2", "property": "band gap", "method": {"name": "HSE06, without phonons or spin–orbit coupling", "program": "dft", "known_error": "In our tests on 44 magnetic insulators of 3d metals, HSE06 missed the measured gap, mostly an edge of absorption, by 0.7 eV on average, and was usually too wide."}, "notes": ["Whether the gap is direct is judged in the zone of the magnetic cell, which is twice as large as the crystal's primitive cell and folds its bands.", "HSE06 can hold up moments and open a false gap in a compound that is really a metal, as many with one d electron or a mixed valence are.", "The remaining notes are on the crystal's structure and ground state.", "r²SCAN+U+rVV10 can choose the wrong magnetic order, or give one to a crystal that really has none."], "structure": {"cell": {"a": 6.411, "b": 10.413, "c": 7.311, "beta": 92.71}, "sites": [["Rb", "2a", 0, 0, 0], ["Mg", "2b", 0, 0.6713, 0.5], ["Ni", "2b", 0, 0.3256, 0.5], ["Cl", "4c", 0.1371, 0.4821, 0.6805], ["Cl", "4c", 0.1727, 0.1778, 0.6763], ["Cl", "4c", 0.2002, 0.8118, 0.7036]], "relaxed_in": "r²SCAN+U+rVV10 (U = 2.4 eV on Ni)", "starting_structure": "a calculated one from the Alexandria database"}, "values": {"band_gap_eV": 1.48, "gap_type": "direct", "least_direct_gap_eV": 1.48, "sizes_of_the_largest_moments_within_atomic_spheres_μB": {"Ni": 1.06}}, "ground_state": {"method": "r²SCAN+U+rVV10", "program": "dft", "energy_above_hull_meV_per_atom": 111, "band_gap_eV": 0.49, "magnetic_order": "antiferromagnetic"}, "run_times": {"this_property": ["HSE06 single point with band energies (18 atoms, 24 k-points, bands at 6 k-points, spin-polarised): 61 s on 32 vCPUs (Intel Xeon)."]}}